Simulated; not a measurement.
{"formula": "Ba2MgAs2", "space_group": "Cmc2_1", "property": "Seebeck coefficient against doping and temperature", "of": {"carriers": "electrons"}, "method": {"name": "Boltzmann equation at a constant relaxation time, on r²SCAN's bands with spin–orbit coupling and without rVV10", "program": "The DFT code and BoltzTraP2 26.3.1", "known_error": "In our only tests with gaps over 1 eV in r²SCAN, on three oxides and TiCoSb, whose gaps reach 2.2 eV, it fell short of all 14 measured coefficients, typically by a third. Our checks add no k-points between the lines that a note describes, so a value can occasionally be off by several times what they show, above all where many bands cross near an edge, as in a supercell."}, "notes": ["Each mass is that of one parabolic band with as many electrons and the same conductivity or Seebeck coefficient.", "The values without an axis are for grains of all orientations side by side.", "While one sign of carrier conducts, the coefficient depends on how the relaxation time changes with energy, and not on its length. The second set of values has scattering in proportion to the density of states, which in doped crystals missed measurements by more, nearly always falling short, and sometimes had the wrong sign.", "Doping only moves the Fermi level in the static crystal's bands, which is crude at 10²¹ per cm³. Phonon drag and polarons are left out, and whether the crystal can be so doped or so heated isn't calculated.", "The remaining notes are on the crystal's structure and ground state.", "The gap in r²SCAN+rVV10 is typically 20 to 30% too narrow, by our tests."], "caution": "Some of these results are doubtful; see the notes after them.", "values": {"net_doping_per_cm3": [1e+18, 1e+19, 1e+20, 1e+21], "seebeck_coefficient_microvolt_per_K": {"300 K": [-413, -222, -78, -35], "600 K": [-512, -317, -147, -67], "900 K": [-580, -386, -206, -94]}, "seebeck_coefficient_with_scattering_by_density_of_states_microvolt_per_K": {"300 K": [-363, -175, -36, -5], "600 K": [-449, -254, -82, 5], "900 K": [-501, -306, -122, -2]}, "seebeck_coefficient_by_axis_microvolt_per_K": {"a": {"300 K": [-414, -222, -79, -30], "600 K": [-512, -317, -146, -59], "900 K": [-577, -383, -201, -83]}, "b": {"300 K": [-408, -216, -63, -33], "600 K": [-490, -294, -114, null], "900 K": [-543, -350, -166, null]}, "c": {"300 K": [-414, -224, -87, -43], "600 K": [-526, -332, -166, -82], "900 K": [-606, -412, -234, -116]}}, "conductivity_over_relaxation_time_1e18_per_ohm_m_s": {"300 K": [0.062, 0.61, 5.6, 36], "600 K": [0.057, 0.56, 5.2, 35], "900 K": [0.051, 0.5, 4.7, 33]}, "conductivity_over_relaxation_time_by_axis_1e18_per_ohm_m_s": {"a": {"300 K": [0.12, 1.2, 11, 65], "600 K": [0.11, 1.1, 10, 63], "900 K": [0.097, 0.96, 8.9, 58]}, "b": {"300 K": [0.028, 0.28, 2.3, 7.0], "600 K": [0.024, 0.23, 1.9, 7.1], "900 K": [0.018, 0.18, 1.5, 7.0]}, "c": {"300 K": [0.038, 0.38, 3.6, 36], "600 K": [0.037, 0.37, 3.6, 35], "900 K": [0.036, 0.36, 3.6, 33]}}, "undoped_seebeck_coefficient_microvolt_per_K": {"600 K": -326, "900 K": -286}, "undoped_seebeck_coefficient_with_scattering_by_density_of_states_microvolt_per_K": {"600 K": -600, "900 K": -476}, "undoped_seebeck_coefficient_by_axis_microvolt_per_K": {"a": {"600 K": -358, "900 K": -311}, "b": {"600 K": -171, "900 K": -127}, "c": {"600 K": -342, "900 K": -313}}, "undoped_conductivity_over_relaxation_time_1e18_per_ohm_m_s": {"600 K": 5.1e-05, "900 K": 0.0041}, "undoped_conductivity_over_relaxation_time_by_axis_1e18_per_ohm_m_s": {"a": {"600 K": 9.6e-05, "900 K": 0.0077}, "b": {"600 K": 2.3e-05, "900 K": 0.0017}, "c": {"600 K": 3.3e-05, "900 K": 0.0029}}, "undoped_carriers_of_each_sign_per_cm3": {"600 K": 580000000000000.0, "900 K": 5.6e+16}, "fermi_level_above_the_conduction_band_bottom_eV": {"300 K": [-0.06, 0.01, 0.13, 0.42], "600 K": [-0.18, -0.05, 0.11, 0.41], "900 K": [-0.32, -0.14, 0.07, 0.38]}, "conductivity_mass_in_electron_masses": {"300 K": [0.46, 0.46, 0.51, 0.78], "600 K": [0.5, 0.5, 0.54, 0.81], "900 K": [0.56, 0.56, 0.6, 0.86]}, "seebeck_mass_in_electron_masses": {"300 K": [0.53, 0.54, 0.59, 1.2], "600 K": [0.58, 0.58, 0.64, 1.1], "900 K": [0.66, 0.67, 0.72, 1.1]}, "highest_power_factor_over_relaxation_time_1e10_W_per_m_K2_s": {"300 K": 4.5, "600 K": 16, "900 K": 29}, "doping_at_that_power_factor_per_cm3": {"300 K": 8e+20, "600 K": 1e+21, "900 K": 1e+21}, "seebeck_coefficient_at_that_power_factor_microvolt_per_K": {"300 K": -38, "600 K": -67, "900 K": -94}, "with_a_coefficient_of_at_least_100_microvolt_per_K": {"highest_power_factor_over_relaxation_time_1e10_W_per_m_K2_s": {"300 K": 3.6, "600 K": 12, "900 K": 29}, "doping_at_that_power_factor_per_cm3": {"300 K": 4e+19, "600 K": 3e+20, "900 K": 8e+20}, "seebeck_coefficient_at_that_power_factor_microvolt_per_K": {"300 K": -126, "600 K": -101, "900 K": -101}}, "gap_of_these_bands_eV": 1.16}, "structure": {"cell": {"a": 4.58, "b": 17.3, "c": 8.138}, "sites": [["Ba", "4a", 0, 0.0422, 0], ["Ba", "4a", 0, 0.2037, 0.3275], ["Mg", "4a", 0, 0.4072, 0.1411], ["As", "4a", 0, 0.168, 0.7135], ["As", "4a", 0, 0.4437, 0.8031]], "relaxed_in": "r²SCAN+rVV10", "starting_structure": "a calculated one from the Open Quantum Materials Database"}, "ground_state": {"method": "r²SCAN+rVV10", "program": "dft", "energy_above_hull_meV_per_atom": 0, "magnetic_order": "none"}, "notes_on_the_results": {"notes": ["The bands have a gap of 1.16 eV, against a gap of 1.20 eV without spin–orbit coupling.", "Within 0.3 eV of their bottom, the conduction bands have minima at the zone-boundary point k = (0, 1, 0) (one valley) and at Γ (one valley, 0.17 eV higher). Here k is in the reciprocal axes of the conventional cell. Valleys with a barrier of under 15 meV between them count as one. Where two bands cross, the interpolation can make the crossing look like a valley.", "The sums count the calculated bands' states within 1.2 eV of the band edges, with BoltzTraP2's limit on the Fermi function's argument (fd._FD_XMAX) set to 60. For the second set, our script finds the mean squared velocity at each energy in bins of 0.005 meV, on up to eight randomly shifted k-meshes.", "BoltzTraP2 interpolated the bands from 334 k-points that symmetry leaves distinct, and misses further points near the edges by about 1 meV. The crystal's lattice planes lie up to 8.7 Å apart, so each k-point near a band edge was put on a line of 16 across the zone, at right angles to those planes. As a check, the sums were repeated with lines of half as many, and with a Fourier series that is smoother from one line to the next, each time with other random shifts. That changes the given tables of Seebeck coefficients and conductivities by 3% or less, with a coefficient's size taken as at least 86 μV/K and at most 500. Any that it changes by over 5%, or doesn't give, is null, as is an axis's coefficient wherever its conductivity is. So is any mass or power factor that rests on one, or itself changes by over 10%, or whose best doping isn't settled.", "The undoped values hang on the gap, and the coefficient above all on the assumption that electrons and holes have the same relaxation time. At 600 and 900 K they hold only for a perfect crystal, since a real one's defects can outnumber so few carriers. At 300 K so few carriers cross the gap that they aren't given.", "The highest power factor is sought among the dopings of 10¹⁷ to 10²¹ per cm³ that give the coefficient the carriers' own sign, and leave the Fermi level within 0.5 eV of the gap. At 600 and 900 K it is still rising at one of those limits. At 300, 600 and 900 K its coefficient is under 100 μV/K in size, so the carriers' own conduction of heat would leave a poor thermoelectric."]}, "run_times": {"this_property": ["r²SCAN single point, 2 runs (10 atoms): 12 s (36 k-points) and 25 s (144 k-points) on 4 vCPUs (AMD EPYC).", "r²SCAN single point with band energies, 2 runs (10 atoms, 36 k-points): 18 s (bands at 17 k-points) and 36 s (bands at 62 k-points) on 4 vCPUs (AMD EPYC).", "r²SCAN+SOC single point with band energies, 3 runs (10 atoms, 36 k-points): from 21 s (bands at 34 k-points) to 2.3 min (bands at 67 k-points) on 16 vCPUs, summing to 3.5 min.", "r²SCAN+SOC single point with band energies (10 atoms, 36 k-points, bands at 186 k-points): 2.7 min on 16 vCPUs (Intel Xeon).", "BoltzTraP2, band interpolation and Boltzmann transport, 3 runs (10 atoms, 22 bands): from 14 s to 19 s (both of those: 334 irreducible k-points) on 4 vCPUs (AMD EPYC), summing to 51 s.", "BoltzTraP2, band interpolation and search for valleys (10 atoms, 22 bands, 154 irreducible k-points): 3 s on 4 vCPUs (AMD EPYC).", "Together these used 1.8 vCPU-hours."]}}